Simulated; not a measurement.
{"formula": "BiInTe2", "space_group": "R3m", "property": "point defect", "of": {"defect": "In vacancy"}, "method": {"name": "HSE06 supercell at one k-point, with the atoms held where r²SCAN+rVV10 left them after a search in PBEsol, and corrected for its size", "program": "VASP 6.6.1, with our DFT code for the band gap and the permittivities, and pydefect 0.10.1 for the correction", "known_error": "This sort of defect wasn't checked systematically, but donors' levels deeper than 0.1 eV were 0.3 eV from measured ones on average, and anion vacancies' 0.5 eV; those tests had no host whose gap r²SCAN closes."}, "notes": ["Charges from +1 to −1 were calculated, in a supercell of 48 atoms whose images lie 12.3 Å apart. There, at one mean-value k-point, away from Γ, VASP relaxed six defect structures with PBEsol, and then, with r²SCAN+rVV10, the best at each charge that the defect held. A relaxation stops, often at its first step in the second functional, once it is predicted to gain under 4 meV more in the first or 8 meV in the second, and that gain is counted. One that runs out of steps may have up to 50 meV left. The size correction (after Kumagai and Oba) uses a static permittivity of 74 to 154 by axis, from our DFT code's perturbation theory with r²SCAN. That functional gives this crystal next to no gap, so the permittivity is a rough one, from a coarse k-mesh that avoids the points of high symmetry.", "A shallow level's depth isn't the hybrid's own, since the model takes its mass and permittivity from the study in r²SCAN."], "caution": "Some of these results are doubtful; see the notes after them.", "values": {"host_band_gap_eV": 0.15, "stable_charges": [0, -1], "transition_levels": [{"charges": "0/-1", "above_valence_band_eV": 0.0, "below_conduction_band_eV": 0.15, "kind": "shallow acceptor"}]}, "structure": {"cell": {"a": 4.412, "c": 24.324}, "sites": [["Bi", "3a", 0, 0, 0], ["In", "3a", 0, 0, 0.1724], ["Te", "3a", 0, 0, 0.4075], ["Te", "3a", 0, 0, 0.5879]], "relaxed_in": "r²SCAN+rVV10", "starting_structure": "a calculated one from the Alexandria database"}, "ground_state": {"method": "r²SCAN+rVV10", "program": "our DFT code", "energy_above_hull_meV_per_atom": 90, "magnetic_order": "none"}, "notes_on_the_results": {"notes": ["The perfect crystal gains by a distortion that a defect or a carrier set off in another calculation, so it is probably unstable at 0 K, and these numbers are for the undistorted form.", "VASP then ran HSE06 on two of the defect's structures and on the perfect cell, with the atoms held. Those are the states that were stable in r²SCAN or might become so, and the hybrid hasn't tested any other charge. The valence-band top is the perfect cell's highest level, moved by r²SCAN's step from its k-point to the true top, and the gap of 0.1 eV is HSE06's by our DFT code. Spin–orbit coupling is left out, and may narrow that gap by up to about 1 eV.", "As the Fermi level rises through the gap, the defect's charge goes from 0 to −1. (0/−1) is shallow: no deeper state of its hole was found, and a hydrogen-like model with a calculated band mass of 0.11 free-electron masses binds it by under 0.01 eV. No positive state was found to be stable in the gap.", "Counting from the valence-band top, the study from r²SCAN+rVV10's energies, in the same gap, has (0/−1) shallow, under 0.01 eV from the valence-band top by a hydrogen-like model.", "At a charge of −1, its 6 nearest Te (at first 3.24 to 3.49 Å away) move by under 0.05 Å on average.", "In HSE06 some of the charge is in a band at a charge of 0, so that state is left out.", "These further numbers aren't settled. A state at a charge of 0 isn't counted, since some of the charge is in a band. If it is counted, then by HSE06's own states, at 0 and −1, (0/−1) lies 0.35 eV inside the valence band. The energy of so spread a hole depends on the cell. At its one k-point, the perfect crystal's highest filled level lies 0.43 eV below the valence-band top, and the hole gains up to 0.08 eV by exchange with itself.", "With so narrow a gap in r²SCAN the bands are far from parabolic, so the band mass is rough, and so is a shallow level's depth.", "In r²SCAN+rVV10 the crystal's bands meet or nearly do, so its step to the valence-band top is rough.", "The remaining notes are on the crystal's structure and ground state.", "Another structure of this formula, one built by analogy with a form of TlBiTe₂, in space group R-3m, lies 45 meV per atom below the crystal.", "The ground state's bands, in r²SCAN+rVV10, touch or overlap only slightly, and that functional can close a real gap."]}, "run_times": {"this_property": ["Our DFT code, r²SCAN single point, 2 runs (4 atoms): 5 s (75 k-points) and 28 s (1,728 k-points) on 4 vCPUs (AMD EPYC).", "Our DFT code, r²SCAN single point with band energies, 3 runs (4 atoms): from 10 s (392 k-points, bands at 11 k-points) to 20 s (392 k-points, bands at 181 k-points) on 4 vCPUs, summing to 42 s.", "Our DFT code, r²SCAN single point with band energies (4 atoms, 392 k-points, bands at 612 k-points): 17 s on 16 vCPUs (AMD EPYC).", "Our DFT code, HSE06 single point with band energies, 3 runs (4 atoms, 108 k-points): from 23 s (bands at 3 k-points) to 55 s (bands at 6 k-points) on 16 vCPUs (Intel Xeon), summing to 1.9 min.", "Our DFT code, r²SCAN DFPT permittivity and Born charges with their ground state (4 atoms, 64 k-points): 2.5 min on 4 vCPUs (Intel Xeon).", "Our DFT code, r²SCAN DFPT Γ-point phonons with their ground state (4 atoms, 64 k-points): 5.5 min on 4 vCPUs (Intel Xeon).", "pydefect, finite-size charge corrections, 6 runs: 2 to 3 s each on 4 vCPUs (Intel Xeon), summing to 13 s.", "Its runs, timed or not, include those on the perfect crystal, and the semilocal search for the defect's structures."]}}